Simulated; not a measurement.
{"formula": "CsCuCo2Cl6", "space_group": "C2/c", "property": "relaxed structure and formation energy", "method": {"name": "r²SCAN+U+rVV10 (U = 2.3 eV on Co)", "program": "dft", "known_error": "On oxides and halides with a U in our tests, it missed measured formation enthalpies by 0.03 eV per atom and volumes by 2% on average. Its competing phases and elements may have used any of our builds. Put on one zero, their energies agreed within 0.13 meV per atom in nine of ten, but about one magnetic run in fifty ended in another state."}, "notes": ["The hull is built from a list of measured and predicted phases of these elements, in the same method. Most of those were relaxed by a learned potential and then loosely by DFT, which in a few left the potential's cell as it was.", "The energies of the metals with a U, and of O₂, F₂ and Cl₂, each have a shift that is fitted to measured formation enthalpies.", "A label such as Cl1 counts that element's sites, in the structure's order.", "The formation energy is relative to bcc Cs, fcc Cu, Co's fitted energy and Cl₂'s fitted energy.", "Our list of phases has no other structure of this formula, so none was compared.", "r²SCAN binds monovalent Cu in halides too weakly against divalent Cu and the metal, by 0.3 to 0.5 eV for each Cu atom in our tests against measurement. So it makes the real CuCl, CuBr and CuI unstable, and halides with less Cu too stable.", "In our tests on five chlorides and bromides, the gap in r²SCAN with a U was up to 1.5 eV too narrow.", "r²SCAN+U+rVV10 can choose the wrong magnetic order, or give one to a crystal that really has none."], "caution": "Some of these results are doubtful; see the notes after them.", "structure": {"cell": {"a": 9.791, "b": 14.962, "c": 7.149, "beta": 107.86}, "sites": [["Cs", "4e", 0, 0.1774, 0.25], ["Cu", "4e", 0, 0.7042, 0.25], ["Co", "8f", 0.198, 0.4306, 0.1417], ["Cl", "8f", -0.0326, 0.3887, -0.0085], ["Cl", "8f", 0.192, 0.2039, 0.7537], ["Cl", "8f", 0.1937, 0.0184, 0.0848]], "relaxed_in": "r²SCAN+U+rVV10 (U = 2.3 eV on Co)", "before_relaxation": {"source": "a calculated one from the Alexandria database", "space_group": "C2/c", "cell": {"a": 11.949, "b": 14.717, "c": 7.185, "beta": 109.37}, "sites": [["Cs", "4e", 0, 0.1763, 0.25], ["Cu", "4e", 0, 0.705, 0.25], ["Co", "8f", 0.237, 0.4216, 0.127], ["Cl", "8f", 0.0459, 0.3824, 0.0287], ["Cl", "8f", 0.1603, 0.2053, 0.7406], ["Cl", "8f", 0.2048, 0.0327, 0.1352]]}}, "values": {"formation_energy_eV_per_atom": -1.186, "energy_above_hull_meV_per_atom": 56, "band_gap_eV": 1.41, "gap_is_direct": true, "least_direct_gap_eV": 1.41, "density_g_per_cm3": 3.51, "volume_Å3_per_atom": 24.92, "magnetic_order": "antiferromagnetic", "kind_of_order_is_decided_in_this_method": true, "net_moment_μB_per_formula_unit": 0.0, "dimensions_of_bonding": 3, "is_polar": false, "nearest_neighbours_Å": {"Co–Cl": 2.27, "Cu–Cl": 2.31, "Cs–Cl": 3.47}, "neighbours": {"Cs": "10 Cl at 3.47 to 3.89 Å [4 more Cl at 4.48 to 4.51 Å]", "Cu": "4 Cl (2 at 2.31 and 2 at 2.32 Å) [CuCl₄, with angles of 94, 106, 107 and 130°]", "Co": "5 Cl (4 at 2.27 to 2.32 and 1 at 3.15 Å) [1 more Cl at 3.54 Å]", "Cl1": "2 Co at 2.27 and 3.15 Å, 1 Cu at 2.31 Å and 1 Cs at 3.63 Å", "Cl2": "1 Co at 2.30 Å, 1 Cu at 2.32 Å (Co–Cl–Cu 145°) and 2 Cs at 3.51 and 3.54 Å", "Cl3": "2 Co at 2.32 Å (126° apart) and 2 Cs at 3.47 and 3.89 Å"}, "shortest_distances_of_other_pairs_Å": {"Cu–Co": 3.51, "Cs–Cu": 3.99}, "lowest_mixture_of_other_formulas": [{"formula": "CsCoCl3", "space_group": "P6_3/mmc", "share_of_atoms": 0.5, "formation_energy_eV_per_atom": -1.615, "structure_is_from": "the Materials Project"}, {"formula": "CoCl2", "space_group": "R-3m", "share_of_atoms": 0.3, "formation_energy_eV_per_atom": -1.06, "structure_is_from": "the Materials Project"}, {"formula": "Cu3Cl4", "space_group": "I-42m", "share_of_atoms": 0.175, "formation_energy_eV_per_atom": -0.661, "structure_is_from": "OQMD"}, {"formula": "Cu", "share_of_atoms": 0.025}], "energy_above_that_mixture_meV_per_atom": 56}, "notes_on_the_results": {"notes": ["DFT reaches this structure both by itself and after a learned potential has taken the relaxation's first steps. No distortion of lower symmetry was looked for, except any that an order of spins or orbitals brings, so the crystal may be unstable against one.", "The crystal's relaxation moved far from the starting structure.", "Through its 4 Cl, Cu shares corners with 6 Co. Through its 5 Cl, Co shares an edge with 1 Co, and corners with 3 Cu and 2 Co (Co–Cl–Co 126°). That count leaves out Cs.", "Occupations of the d shells' natural orbitals, out of 1 for each spin, with U = 2.3 eV on Co: Co, majority 1.00 × 4, 0.99 and minority 0.99 × 2, 0.14, 0.10 × 2.", "The electrons with a U may settle in several states, and this is the lowest that a search found in this cell.", "The band gap is direct, at Γ. The valence bands are as high at the zone-boundary point k = (0, 1, 0), to within 0.01 eV. Here k is in the reciprocal axes of the conventional cell."]}, "run_times": {"relaxation_and_ground_state": ["The learned potential PET-OMat, first guess at the structure, which DFT may not use (20 atoms): 12 s on 4 vCPUs (AMD EPYC).", "r²SCAN+U+rVV10 single point, 28 runs (spin-polarised): from 8 s (20 atoms, 16 k-points, light settings) to 53 s (20 atoms, 96 k-points) on 16 vCPUs (Intel Xeon), summing to 11 min.", "r²SCAN+U+rVV10 single point, 3 runs (20 atoms, light settings): from 14 s (18 k-points) to 29 s (12 k-points, spin-polarised) on 4 vCPUs (Intel Xeon), summing to 65 s.", "r²SCAN+U+rVV10 search for the lowest filling of the orbitals, 3 runs (20 atoms, 6 k-points, spin-polarised, light settings): 89 s to 4.3 min each on 4 vCPUs (Intel Xeon), summing to 10 min.", "r²SCAN+U+rVV10 relaxation, 4 runs (20 atoms, spin-polarised): from 16 s (18 k-points, 2 steps) to 44 s (24 k-points, 10 steps) on 16 vCPUs (Intel Xeon), summing to 2.0 min.", "r²SCAN+U+rVV10 single point with band energies, 2 runs (20 atoms, 96 k-points, spin-polarised): 72 s (bands at 14 k-points) and 82 s (bands at 66 k-points) on 16 vCPUs (Intel Xeon).", "Together these used 4.9 vCPU-hours."]}}